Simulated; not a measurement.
{"material": "amorphous SiO₂/largely crystalline HfO₂ with an oxide layer of 75% Zr and 25% Ca", "family": "dipole layers between amorphous silica and largely crystalline hafnia", "design": {"dopant": "Zr", "codopant": "Ca", "share": 25}, "added_cations_1e14_per_cm2": {"Ca": 1.81, "Zr": 5.44}, "method": "Learned potentials made this structure. NEP89 quenched the two films, and PET-MAD relaxed them, and then, with every mass set to 25 u, melted the middle of the stack at 5000 K, held it at 3200 K for 4.5 ps, cooled it to 1400 K in 9 ps and then to 100 K, and relaxed it. r²SCAN at 500 eV (PAW, Γ point, dipole correction) then relaxed it for up to 12 steps, towards 0.12 eV/Å. Atoms tagged 0 stayed where the potentials put them, and those tagged 2 moved as one body. The undoped stacks' and crystalline oxides' values were calculated beforehand in the DFT code, with the same PAW files. A threshold shift is the vacuum step of a blank, which is the same stack with a layer of HfO₂, less this stack's.", "check_against_measurements": "This method missed its check: for six elements, differences between mean shifts were 0.32 V off, where 0.25 was allowed and predicting no change gives 0.44. That supports a large change's direction, and not its size. The other quantities are unchecked. No measured shift was compared for Ca. No measured shift was compared for Zr.", "limits": "There is no silicon channel, gate metal or fixed charge, and the layer was put at the interface by hand. The potentials have no explicit long-range electrostatics. PET-MAD's energies favour large dipoles more than r²SCAN's do, so it probably exaggerates differences between layers. The slab's free faces can set its gap. The melt's height is fixed by an assumed volume for each oxide, which the added thickness mostly repeats.", "note": "This is one small glass. Its step scatters from glass to glass by 0.6 to 1.2 V, depending on the layer, so only the mean of many is a prediction. A state's shares are as the DFT code divides it among the atoms, and another division would give other shares.", "zero_of_the_shifts": "The blank only adds HfO₂ to HfO₂, which should shift nothing, yet its vacuum step lies 0.26 ± 0.05 V from that of the stack with no layer, for an unknown cause. So the zero of these shifts is unsure by about that much, and those from the blank were mostly more negative than the measured ones.", "threshold_shift_of_all_cells_V": {"mean": -0.308, "standard_error": 0.065, "cells": 126, "mean_from_the_stack_with_no_layer": -0.053}, "r2SCAN": {"vacuum_step_hafnia_less_silica_eV": -2.613, "slab_gap_eV": 2.923, "highest_filled_state_shares": {"O": 0.94, "Si": 0.04, "Hf": 0.0, "Zr": 0.0, "Ca": 0.02}, "lowest_empty_state_shares": {"O": 0.39, "Si": 0.0, "Hf": 0.6, "Zr": 0.01, "Ca": 0.0}, "threshold_shift_V": 1.054, "largest_force_left_eV_per_angstrom": 0.095, "dopants": {"Ca": {"effective_coordination_number": 3.57, "oxygen_bond_angstrom": 2.248, "share_of_its_oxygens_on_Si": 0.75, "share_of_its_oxygens_on_Hf": 0.25}, "Zr": {"effective_coordination_number": 4.83, "oxygen_bond_angstrom": 2.052, "share_of_its_oxygens_on_Si": 0.46, "share_of_its_oxygens_on_Hf": 0.54}}, "Si_O_Si_bridges": 40, "oxygens_on_one_Si": 16, "O_O_bonds": 0}, "structure_from_the_learned_potentials": {"cell_angstrom": [10.5, 10.5, 29.0], "elements": "O O Si O O O O Si Si O O Si O O O Si O O Si Si Si O O Si O O O Si O O Si Si O O O O O Si Si O O O Si Si O O Si O O Si O O O O O O O O O Si O Si Si O O O O Si Si O O Si O Hf O Hf O Hf Hf O O Hf Hf O O O O Hf O O O O O O O Hf O Hf O Hf O Hf O O Hf O O Hf O O O Hf O Hf O O O O O Hf O O O Hf O O O O Hf Hf O Hf Hf Hf O O O Hf O O O O O Hf Zr O O Zr O O Ca Zr O Zr O Zr O Ca O O O Zr O O O O", "tags": "0111010001010011100100100000110011000100101011101110101000011010111101111122111211212222112221121111121221112222222211111211121212211212222112221111111111111111111111", "positions_angstrom": [[2.293, 9.936, 7.133], [7.952, 0.752, 9.775], [5.303, 8.952, 10.979], [2.922, 5.574, 10.748], [10.026, 10.475, 7.339], [3.304, 3.47, 13.22], [7.614, 9.796, 6.03], [3.198, 8.731, 6.539], [0.568, 2.601, 8.606], [6.275, 8.41, 12.177], [9.346, 1.275, 5.242], [2.881, 10.071, 12.372], [1.461, 1.271, 8.614], [9.196, 4.045, 5.373], [6.486, 5.127, 12.581], [6.973, 7.129, 9.234], [5.629, 0.013, 10.605], [6.15, 9.936, 8.185], [1.002, 10.329, 8.033], [6.903, 3.588, 12.375], [3.392, 6.002, 7.415], [3.493, 7.612, 7.692], [9.216, 5.596, 13.174], [0.441, 7.893, 5.739], [5.853, 1.203, 6.224], [0.282, 7.858, 7.38], [1.754, 5.787, 7.482], [6.083, 5.442, 6.681], [8.314, 8.09, 8.929], [3.602, 1.014, 12.182], [0.398, 6.431, 8.191], [9.341, 2.633, 6.162], [7.474, 6.223, 10.459], [3.713, 3.105, 10.552], [2.081, 8.043, 5.467], [0.166, 2.857, 7.064], [4.703, 9.292, 6.057], [2.967, 4.356, 9.751], [6.062, 10.117, 6.569], [10.09, 9.16, 5.158], [5.623, 2.616, 12.327], [6.029, 2.026, 8.684], [3.118, 2.652, 14.643], [9.2, 10.286, 5.933], [0.354, 9.455, 9.383], [1.523, 3.769, 9.213], [3.862, 8.498, 14.848], [9.614, 5.577, 7.595], [9.229, 1.193, 11.942], [4.045, 2.532, 12.007], [9.837, 2.51, 9.632], [6.267, 6.156, 8.124], [10.478, 3.228, 13.544], [4.55, 5.86, 6.214], [7.148, 0.594, 15.615], [10.116, 6.56, 5.227], [7.469, 5.895, 5.908], [5.995, 3.833, 6.685], [8.076, 2.392, 7.142], [6.426, 0.571, 9.318], [3.061, 9.511, 13.868], [9.087, 5.544, 6.018], [8.706, 1.924, 10.602], [3.85, 4.76, 8.385], [9.199, 8.235, 11.383], [4.478, 1.827, 14.781], [5.641, 7.956, 9.757], [9.748, 8.287, 9.842], [6.465, 2.39, 7.167], [7.797, 3.198, 11.07], [0.123, 6.863, 9.697], [9.233, 4.161, 13.878], [6.544, 1.926, 19.897], [1.228, 6.263, 19.73], [4.697, 0.541, 21.833], [8.189, 1.802, 23.412], [8.885, 4.488, 15.473], [10.027, 3.433, 18.576], [5.199, 0.873, 16.29], [6.435, 2.954, 23.841], [6.468, 9.893, 20.198], [6.368, 3.406, 18.485], [9.935, 4.388, 22.31], [1.88, 1.591, 14.5], [4.696, 5.79, 21.827], [9.942, 0.512, 23.786], [1.185, 0.546, 21.828], [4.691, 7.05, 23.409], [5.098, 9.464, 15.451], [2.947, 10.312, 19.917], [9.944, 8.203, 23.839], [8.192, 8.518, 22.026], [4.693, 8.517, 22.02], [9.777, 7.168, 19.543], [0.585, 10.358, 17.809], [4.689, 1.803, 23.412], [9.937, 0.801, 15.132], [4.637, 6.139, 19.736], [6.497, 7.19, 19.974], [8.249, 0.7, 19.675], [4.642, 7.685, 18.23], [1.186, 1.803, 23.411], [2.978, 7.119, 20.158], [1.186, 3.27, 22.019], [1.188, 7.054, 23.406], [1.567, 2.23, 18.511], [9.953, 9.884, 20.158], [1.19, 1.306, 16.428], [6.445, 0.512, 23.784], [4.688, 3.264, 22.017], [2.938, 5.761, 23.771], [9.941, 9.64, 22.312], [8.184, 5.796, 21.829], [2.937, 4.384, 22.307], [8.186, 3.269, 22.021], [1.18, 5.794, 21.826], [1.373, 7.966, 18.462], [2.842, 8.182, 16.084], [8.289, 2.023, 18.05], [8.29, 2.178, 15.994], [6.418, 4.669, 20.174], [2.939, 8.2, 23.837], [4.438, 2.28, 18.485], [4.856, 0.758, 19.76], [9.935, 1.944, 19.959], [6.439, 5.761, 23.785], [9.924, 4.729, 20.215], [6.439, 8.202, 23.842], [2.963, 3.77, 18.154], [6.444, 9.636, 22.315], [8.197, 0.545, 21.83], [1.023, 0.635, 19.714], [8.152, 5.943, 19.704], [6.437, 4.387, 22.311], [4.406, 7.205, 14.154], [9.936, 2.954, 23.839], [2.939, 0.511, 23.779], [8.19, 7.05, 23.413], [2.938, 2.952, 23.837], [2.72, 3.278, 16.118], [10.275, 2.729, 16.701], [1.191, 8.52, 22.015], [9.935, 5.762, 23.781], [2.942, 9.636, 22.312], [8.526, 6.522, 15.817], [8.191, 9.759, 18.219], [8.219, 4.533, 18.249], [3.039, 8.974, 17.817], [3.032, 0.373, 16.848], [7.781, 7.159, 17.663], [6.851, 9.535, 14.034], [9.927, 8.562, 18.033], [4.757, 4.819, 18.129], [0.162, 1.191, 13.276], [3.718, 8.999, 11.417], [7.917, 6.887, 12.248], [10.032, 7.625, 16.285], [4.247, 5.924, 12.442], [1.16, 4.87, 18.223], [2.991, 4.558, 20.096], [5.187, 10.199, 18.079], [6.468, 8.561, 18.506], [6.36, 2.775, 16.572], [7.879, 3.161, 13.68], [1.31, 10.388, 12.24], [7.74, 7.536, 14.385]]}, "structure_after_r2SCAN": {"cell_angstrom": [10.5, 10.5, 29.0], "elements": "O O Si O O O O Si Si O O Si O O O Si O O Si Si Si O O Si O O O Si O O Si Si O O O O O Si Si O O O Si Si O O Si O O Si O O O O O O O O O Si O Si Si O O O O Si Si O O Si O Hf O Hf O Hf Hf O O Hf Hf O O O O Hf O O O O O O O Hf O Hf O Hf O Hf O O Hf O O Hf O O O Hf O Hf O O O O O Hf O O O Hf O O O O Hf Hf O Hf Hf Hf O O O Hf O O O O O Hf Zr O O Zr O O Ca Zr O Zr O Zr O Ca O O O Zr O O O O", "tags": "0111010001010011100100100000110011000100101011101110101000011010111101111122111211212222112221121111121221112222222211111211121212211212222112221111111111111111111111", "positions_angstrom": [[2.293, 9.936, 7.133], [7.968, 0.731, 9.815], [5.391, 8.95, 10.991], [2.904, 5.558, 10.746], [10.026, 10.475, 7.339], [3.525, 3.511, 13.17], [7.614, 9.796, 6.03], [3.198, 8.731, 6.539], [0.568, 2.601, 8.606], [6.406, 8.452, 12.171], [9.346, 1.275, 5.242], [3.026, 10.062, 12.394], [1.461, 1.271, 8.614], [9.196, 4.045, 5.373], [6.553, 5.1, 12.562], [7.01, 7.117, 9.218], [5.666, 0.014, 10.608], [6.15, 9.936, 8.185], [1.002, 10.329, 8.033], [7.003, 3.574, 12.356], [3.392, 6.002, 7.415], [3.493, 7.612, 7.692], [9.309, 5.625, 13.148], [0.441, 7.893, 5.739], [5.853, 1.203, 6.224], [0.282, 7.858, 7.38], [1.754, 5.787, 7.482], [6.083, 5.442, 6.681], [8.338, 8.091, 8.92], [3.65, 1.042, 12.137], [0.398, 6.431, 8.191], [9.341, 2.633, 6.162], [7.534, 6.202, 10.433], [3.786, 3.121, 10.508], [2.081, 8.043, 5.467], [0.166, 2.857, 7.064], [4.703, 9.292, 6.057], [2.97, 4.355, 9.737], [6.062, 10.117, 6.569], [10.09, 9.16, 5.158], [5.758, 2.559, 12.233], [6.029, 2.026, 8.684], [3.403, 2.692, 14.592], [9.2, 10.286, 5.933], [0.37, 9.456, 9.386], [1.529, 3.756, 9.227], [4.241, 8.516, 14.742], [9.614, 5.577, 7.595], [9.305, 1.128, 12.004], [4.174, 2.528, 11.931], [9.879, 2.456, 9.665], [6.267, 6.156, 8.124], [10.604, 3.246, 13.468], [4.55, 5.86, 6.214], [7.529, 0.667, 15.447], [10.116, 6.56, 5.227], [7.469, 5.895, 5.908], [5.995, 3.833, 6.685], [8.076, 2.392, 7.142], [6.446, 0.574, 9.312], [3.337, 9.568, 13.89], [9.087, 5.544, 6.018], [8.772, 1.865, 10.643], [3.85, 4.76, 8.385], [9.222, 8.249, 11.382], [4.767, 1.879, 14.707], [5.694, 7.939, 9.78], [9.77, 8.289, 9.833], [6.465, 2.39, 7.167], [7.925, 3.186, 11.082], [0.133, 6.859, 9.701], [9.359, 4.176, 13.81], [6.943, 1.994, 19.831], [1.622, 6.342, 19.656], [5.1, 0.657, 21.768], [8.592, 1.919, 23.347], [9.1, 4.488, 15.426], [10.417, 3.505, 18.514], [5.588, 0.84, 16.107], [6.838, 3.07, 23.776], [6.869, 9.971, 20.132], [6.714, 3.471, 18.447], [10.338, 4.505, 22.245], [2.133, 1.67, 14.449], [5.099, 5.907, 21.762], [10.344, 0.629, 23.721], [1.588, 0.663, 21.764], [5.094, 7.167, 23.344], [5.53, 9.484, 15.216], [3.342, 10.384, 19.869], [10.347, 8.32, 23.774], [8.595, 8.635, 21.961], [5.096, 8.634, 21.956], [10.163, 7.245, 19.47], [0.957, 10.424, 17.761], [5.092, 1.919, 23.347], [10.24, 0.835, 15.131], [5.035, 6.245, 19.661], [6.912, 7.278, 19.911], [8.648, 0.774, 19.604], [5.065, 7.79, 18.192], [1.589, 1.92, 23.346], [3.372, 7.242, 20.053], [1.588, 3.387, 21.954], [1.591, 7.17, 23.341], [1.943, 2.307, 18.444], [10.354, 9.97, 20.111], [1.554, 1.379, 16.397], [6.848, 0.629, 23.719], [5.091, 3.381, 21.952], [3.341, 5.877, 23.706], [10.344, 9.757, 22.248], [8.587, 5.913, 21.764], [3.34, 4.5, 22.242], [8.589, 3.386, 21.956], [1.583, 5.91, 21.761], [1.74, 8.015, 18.361], [3.331, 8.215, 16.071], [8.688, 2.074, 17.997], [8.641, 2.243, 15.957], [6.799, 4.761, 20.117], [3.342, 8.317, 23.772], [4.746, 2.437, 18.629], [5.246, 0.828, 19.686], [10.332, 2.022, 19.901], [6.842, 5.878, 23.72], [10.321, 4.816, 20.15], [6.842, 8.319, 23.778], [3.342, 3.864, 18.09], [6.847, 9.753, 22.25], [8.6, 0.662, 21.765], [1.411, 0.712, 19.649], [8.545, 6.019, 19.624], [6.84, 4.504, 22.246], [4.623, 7.173, 14.044], [10.339, 3.071, 23.774], [3.342, 0.628, 23.714], [8.593, 7.167, 23.348], [3.34, 3.069, 23.772], [3.059, 3.322, 16.075], [10.648, 2.817, 16.632], [1.594, 8.637, 21.95], [10.338, 5.879, 23.716], [3.345, 9.753, 22.247], [8.847, 6.592, 15.695], [8.606, 9.823, 18.156], [8.588, 4.577, 18.203], [3.425, 9.03, 17.78], [3.41, 0.408, 16.791], [8.167, 7.212, 17.586], [7.388, 9.726, 13.757], [10.313, 8.602, 17.926], [5.132, 4.919, 18.056], [0.355, 1.213, 13.256], [3.81, 8.98, 11.43], [7.95, 6.875, 12.213], [10.374, 7.672, 16.179], [4.266, 5.849, 12.401], [1.536, 4.947, 18.159], [3.353, 4.697, 20.032], [5.62, 10.32, 17.972], [6.884, 8.645, 18.436], [6.674, 2.727, 16.584], [7.995, 3.193, 13.662], [1.439, 10.313, 12.314], [8.008, 7.651, 14.347]]}, "run_times": ["melt and quench of 2 cells with the learned potential PET-MAD, 64 runs (166 atoms): 1,982 to 6,646 s each on 4 vCPUs (AMD EPYC, Intel Xeon).", "r²SCAN relaxation, 126 runs (166 atoms): 110 to 870 s each on 16 vCPUs (AMD EPYC, Intel Xeon).", "HSE06 single point, 4 runs (166 atoms): 451 to 991 s each on 16 vCPUs (AMD EPYC, Intel Xeon)."]}